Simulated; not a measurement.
{"formula": "C11H14BCoF4", "space_group": "Cc", "property": "relaxed structure and formation energy", "method": {"name": "r²SCAN+rVV10", "program": "dft", "known_error": "On molecular and organic crystals with hydrogen in our tests, none with a Hubbard U, it put 14 formation energies 0.1 eV per atom below their measured enthalpies, and made volumes 5% too small, on average. Its competing phases and elements may have used any of our builds. Put on one zero, their energies agreed within 0.13 meV per atom in nine of ten, but about one magnetic run in fifty ended in another state."}, "notes": ["The hull is built from a list of measured and predicted phases of these elements, in the same method. Most of those were relaxed by a learned potential and then loosely by DFT, which in a few left the potential's cell as it was.", "In our tests the cohesive energies of 22 transition metals missed by 0.4 eV per atom on average, and a compound carries its elements' errors in proportion.", "The formation energy leaves out zero-point energy, which matters with so much hydrogen.", "The cohesive energy is relative to free atoms, and not to free molecules.", "An organic compound can lie far above the hull and still keep, since its bonds change only over high barriers.", "The groups are judged by their atoms' distances, and leave out bonds to metals.", "A label such as C1 counts that element's sites, in the structure's order.", "Our list of phases has no other structure of this formula, so none was compared.", "In a crystal of molecules, the gap in r²SCAN+rVV10 was typically 35 to 45% narrower than by G₀W₀ in our tests."], "structure": {"cell": {"a": 7.644, "b": 11.263, "c": 13.224, "beta": 99.22}, "sites": [["Co", "4a", 0.0023, 0.2159, 0.0038], ["B", "4a", 0.168, 0.4796, 0.7372], ["C", "4a", 0.036, 0.0552, 0.071], ["C", "4a", 0.0712, 0.0469, 0.969], ["C", "4a", 0.111, 0.1415, 0.1423], ["C", "4a", 0.1541, 0.1282, 0.8072], ["C", "4a", 0.171, 0.1315, 0.9217], ["C", "4a", 0.2528, 0.2497, 0.4218], ["C", "4a", 0.252, 0.243, 0.529], ["C", "4a", 0.261, 0.2256, 0.9792], ["C", "4a", 0.3771, 0.154, 0.5708], ["C", "4a", 0.3804, 0.1674, 0.3974], ["C", "4a", 0.4563, 0.1071, 0.4895], ["H", "4a", 0.0588, 0.4595, 0.9963], ["H", "4a", 0.0413, 0.1555, 0.2066], ["H", "4a", 0.0254, 0.0951, 0.7706], ["H", "4a", 0.1789, 0.2155, 0.7769], ["H", "4a", 0.178, 0.3119, 0.3696], ["H", "4a", 0.1761, 0.2984, 0.5728], ["H", "4a", 0.2504, 0.1615, 0.1569], ["H", "4a", 0.2565, 0.068, 0.7881], ["H", "4a", 0.2968, 0.2997, 0.9343], ["H", "4a", 0.3468, 0.2117, 0.0512], ["H", "4a", 0.4102, 0.1298, 0.6504], ["H", "4a", 0.4189, 0.1542, 0.3231], ["H", "4a", 0.422, 0.4948, 0.5871], ["H", "4a", 0.4905, 0.5145, 0.4181], ["F", "4a", 0.0499, 0.4092, 0.6697], ["F", "4a", 0.0754, 0.4709, 0.3103], ["F", "4a", 0.2365, 0.4296, 0.1831], ["F", "4a", 0.3067, 0.408, 0.7858]], "relaxed_in": "r²SCAN+rVV10", "before_relaxation": {"source": "a measured one from the Crystallography Open Database", "space_group": "Cc", "cell": {"a": 7.714, "b": 11.725, "c": 13.673, "beta": 99.97}, "sites": [["Co", "4a", 0, 0.2082, 0], ["B", "4a", 0.168, 0.4713, 0.7382], ["C", "4a", 0.0372, 0.0513, 0.0611], ["C", "4a", 0.0756, 0.0468, 0.9671], ["C", "4a", 0.1067, 0.1306, 0.135], ["C", "4a", 0.1583, 0.1269, 0.8122], ["C", "4a", 0.1736, 0.1283, 0.9237], ["C", "4a", 0.2528, 0.2603, 0.4218], ["C", "4a", 0.2542, 0.2522, 0.524], ["C", "4a", 0.2609, 0.2183, 0.9793], ["C", "4a", 0.3722, 0.1677, 0.562], ["C", "4a", 0.3753, 0.1784, 0.3995], ["C", "4a", 0.4469, 0.1235, 0.4884], ["H", "4a", 0.0361, 0.4392, 0.9956], ["H", "4a", 0.042, 0.1409, 0.1909], ["H", "4a", 0.0457, 0.0925, 0.7824], ["H", "4a", 0.1639, 0.2052, 0.7879], ["H", "4a", 0.1793, 0.3128, 0.374], ["H", "4a", 0.1815, 0.2989, 0.5629], ["H", "4a", 0.2363, 0.1328, 0.1547], ["H", "4a", 0.2551, 0.0822, 0.794], ["H", "4a", 0.293, 0.2848, 0.9416], ["H", "4a", 0.3522, 0.1971, 0.0366], ["H", "4a", 0.3988, 0.1437, 0.6332], ["H", "4a", 0.4044, 0.1622, 0.3324], ["H", "4a", 0.4288, 0.4902, 0.5718], ["H", "4a", 0.4863, 0.495, 0.4183], ["F", "4a", 0.0537, 0.4001, 0.6796], ["F", "4a", 0.0783, 0.4774, 0.299], ["F", "4a", 0.2423, 0.4489, 0.1866], ["F", "4a", 0.3005, 0.4085, 0.7888]]}}, "values": {"formation_energy_eV_per_atom": -0.533, "energy_above_hull_meV_per_atom": 113, "cohesive_energy_eV_per_atom": 4.8, "band_gap_eV": 2.91, "gap_is_direct": true, "least_direct_gap_eV": 2.91, "density_g_per_cm3": 1.73, "volume_Å3_per_atom": 9.06, "magnetic_order": "none", "covalent_groups_of_non_metals_per_formula_unit": {"BF4": 1, "C6H9": 1, "C5H5": 1}, "dimensions_of_bonding": 0, "is_polar": true, "nearest_neighbours_Å": {"C–H": 1.08, "B–F": 1.4, "C–C": 1.41, "Co–C": 2.01}, "neighbours": {"Co": "10 C at 2.01 to 2.07 Å", "B": "4 F (3 at 1.40 and 1 at 1.41 Å)", "C1, C2, C6, C7, C9, C10 and C11": "1 H at 1.08 to 1.09 Å, 2 C at 1.41 to 1.43 Å (C–C–C 108 to 125°) and 1 Co at 2.01 to 2.07 Å", "C3 and C8": "2 H at 1.08 to 1.09 Å (115° apart), 1 C at 1.41 to 1.42 Å and 1 Co at 2.06 Å (C–C–Co 68 to 69°)", "C4": "3 H (2 at 1.09 and 1 at 1.10 Å) and 1 C at 1.50 Å", "C5": "3 C (1 at 1.42, 1 at 1.43 and 1 at 1.50 Å) and 1 Co at 2.05 Å", "H1, H2, H3, H4, H5, H6, H7, H8, H9, H10, H11, H12, H13 and H14": "1 C at 1.08 to 1.10 Å", "F1, F2, F3 and F4": "1 B at 1.40 to 1.41 Å"}, "lowest_mixture_of_other_formulas": [{"formula": "CH4", "space_group": "I-43m", "share_of_atoms": 0.565, "formation_energy_eV_per_atom": -0.258, "structure_is_from": "the Materials Project"}, {"formula": "C", "share_of_atoms": 0.242}, {"formula": "Co(BF4)F", "space_group": "C2/c", "share_of_atoms": 0.113, "formation_energy_eV_per_atom": -2.706, "structure_is_by_analogy": true}, {"formula": "BF3", "space_group": "P2_1/c", "share_of_atoms": 0.065, "formation_energy_eV_per_atom": -3.015, "structure_is_from": "the Materials Project"}, {"formula": "Co", "share_of_atoms": 0.016}], "energy_above_that_mixture_meV_per_atom": 113}, "measured": ["Measured at 193 K: a = 7.714 Å, b = 11.725 Å, c = 13.673 Å and β = 99.97° (Ylijoki et al., Organometallics, 2009; COD 4070373). The relaxed volume is 7.7% smaller. In the measured cell, the relaxed fractional coordinates put every atom but H within 0.24 Å of its measured place, and every H within 0.36 Å. A measured place of H is often rough, above all where it was found with X-rays, which hardly see H and put it too near the atom that it is bonded to. One B atom's 4 nearest F in the measured crystal lie at a mean of 1.35 Å, and in the relaxed one the same atoms lie at a mean of 1.40 Å. Either the calculation or the measurement may be at fault, since published coordinates are often much less sure than the cell."], "notes_on_the_results": {"notes": ["DFT reaches this structure both by itself and after a learned potential has taken the relaxation's first steps. No distortion of lower symmetry was looked for, except any that an order of spins or orbitals brings, so the crystal may be unstable against one.", "Its volume ends 8% smaller than in the measured structure from which it began. The calculation leaves out thermal and zero-point expansion.", "The strongest bonds, judged by their lengths, form separate CoC₁₁H₁₄ and BF₄ groups, and the shortest contact between those is H–F at 2.06 Å. Between atoms other than H it is C–F at 3.00 Å.", "The formation energy is relative to ferromagnetic fcc Co (lower in r²SCAN+rVV10 than its usual form), α-rhombohedral B, graphite, H₂ molecules and F₂ molecules.", "No moments survive from a start with parallel spins.", "The band gap is direct, at the zone-boundary point k = (0, 1, 0). Here k is in the reciprocal axes of the conventional cell."]}, "run_times": {"relaxation_and_ground_state": ["The learned potential PET-OMat, first guess at the structure, which DFT may not use (62 atoms): 19 s on 4 vCPUs (Intel Xeon).", "r²SCAN+rVV10 single point, 4 runs (62 atoms, 18 k-points, spin-polarised): 26 to 33 s each on 16 vCPUs (Intel Xeon), summing to 2.0 min.", "r²SCAN+rVV10 relaxation, 4 runs (62 atoms): from 17 s (18 k-points, 2 steps) to 63 s (75 k-points, 2 steps) on 16 vCPUs, summing to 2.7 min.", "r²SCAN+rVV10 single point with band energies, 2 runs (62 atoms, 18 k-points): 27 s (bands at 57 k-points) and 27 s (bands at 6 k-points) on 16 vCPUs (Intel Xeon).", "Together these used 90 vCPU-minutes."]}}